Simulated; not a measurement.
{"title": "A matched pair for the selective deposition of P-doped Si: PH₂(tBu), with no inhibitor, on bare SiGe and on SiO₂", "precursor": "PH₂(tBu) [(tert-butyl)phosphine]", "series": ["Selective deposition: PH₂(tBu) [(tert-butyl)phosphine], with no inhibitor, on two surfaces. The first is each member in turn, and the second is amorphous SiO₂ with 4.1 OH per nm²", "Selective deposition: each precursor, with no inhibitor, on two surfaces. The first is bare Si₀.₅Ge₀.₅(100), with buckled dimers (p(2×2)), and the second is amorphous SiO₂ with 4.1 OH per nm²"], "method": "Plane-wave PAW DFT, on periodic slabs. Learned potentials quenched any glass and proposed the poses and paths, and r²SCAN+rVV10 refined the lowest, so it gives the structures, bond lengths and charges. The other functionals' energies are single points on those structures, with hybrids only where the slab has a gap. A lower pose or path may exist, and only a few sorts of first reaction were searched.", "known_errors": "Such calculations failed our test of whether they predict a measured selectivity. A kinetic rule, which we fixed beforehand, turned their energies into a call of growth on one surface, on the other, or with no selectivity. It was right for 22 of 50 published cases (44%), where always saying “no selectivity” is right for 25. Of the 25 selective cases it got 6 and had 3 backwards, and it called 9 of the other 25 selective. Where all the functionals agreed it was right for 19 of 38. On 24 further cases it got 11, as does that same guess. This tests the slabs, the energies and that rule together, and says nothing of any one energy's accuracy. The simpler comparisons of rates that are given here weren't tested themselves, and neither they nor the methods' agreement should be read as a forecast of whether or where a film grows. Each surface is one small, ideal patch, which is taken to stay as it is. A rate is that of the most reactive site that was found, however scarce, so a face with few such sites can seem as reactive as one with many. Steps, grain boundaries, dirt, later reactions, the precursor's decomposition in the gas and the growth of nuclei are left out, so a ratio of first steps' rates isn't a film's selectivity. This method's transition states missed our check against measurements: r²SCAN+rVV10 put 18 of 19, mostly of small molecules on silicon and metals, lower against the gas than experiments do, and was off by 0.38 eV on average (76% of their mean size, or 3.7 decades in a rate at 250 °C), and rev-vdW-DF2 by 0.30 eV (59%). A second check judged r²SCAN+rVV10's mean errors by pass marks that we fixed beforehand. Its measurements are mostly of small molecules, and its desorptions mostly of weakly bound ones, near 200 K. The 55 free-energy barriers to desorption from metals were 22% off, mostly too high, which passes, but is no better than guessing one value for all (rev-vdW-DF2 was 30% off, mostly too low, and misses). Without Au and Ag r²SCAN+rVV10's error is 32%, which would miss. The 31 on bare oxides and graphite were 18% off, which passes (rev-vdW-DF2 was 29% off, and misses). The 20 prefactors of desorption were 1.5 decades off, mostly too high, which only just passes, but is no better than guessing one value for all. The 16 free-energy barriers to a first reaction on metals were 26% off, mostly too low, which misses (rev-vdW-DF2 was 26% off, mostly too low, and misses). The 14 free-energy barriers to a layer's decomposition on metals were 51% off, mostly too high, which misses, and is no better than guessing one value for all (rev-vdW-DF2 was 50% off, and misses). The worst was four times too high, in a perfect layer that left its fragments no free site, and 3 more layers gave no value. The 10 chances that a precursor reacts at a collision were 4.2 decades off, too high in 8, which misses, and is no better than guessing one value for all (rev-vdW-DF2 was 4.0 decades off, too high in 8, and misses). About half of those references are our estimates from the dose that saturates a face, whereas the calculation is for its best site. The 12 chances that H₂ or CH₄ reacts at a collision with a metal were 1.6 decades off, too high in 12, which passes (rev-vdW-DF2 was 1.0 decades off, too high in 10, and passes). The 43 full layers' densities were 27% off, which misses. On metals the outcome was right for 42 of 43 molecules that react on heating, and 18 of 27 that leave whole, which misses. Another 5 of its slowest cases hadn't ended. No rate was checked for a precursor of Mo, Ru or Hf, on a native oxide, or for any precursor on a layer. The SiO₂ slab isn't in its lowest form. The values here count from the slab as it was prepared, unless they say otherwise.", "definitions": "Energies are electronic ones, in eV, with no zero-point term. A binding energy, a top and a reaction energy count from the surface and the molecule apart, and are negative where they lie lower. A reaction's top is its highest saddle, or what stands in for one, and its products may lie higher still. Its barrier is that top above the whole molecule's bound state, as it's given. No barrier was searched between that state and the gas or a path's start, so the desorption barrier is taken as the binding's size. A reaction's values are those of the site where its path was followed, and its product may lie lower at another. A table of the fastest reaction's rates takes each method's own fastest at each temperature. A star marks what is bound to the surface, and ·H a molecule or ligand that has taken up a hydrogen.", "rates": {"about": "Rates are by transition-state theory, from each named method's energies on r²SCAN+rVV10's structures, with a value for each temperature. The spread is the range of the methods' logarithms. rev-vdW-DF2 and optB88-vdW are close kin, so their agreement shows little. Gases are ideal, with their translation, rigid rotation, symmetry number and spin. Calculated vibrations are r²SCAN+rVV10's harmonic ones, of the whole molecule and of the surface's light atoms that it engages. A small imaginary one counts as real, and any under 50 cm⁻¹ is raised to that. Estimated vibrations come from a rule of ours, which turns a gas's rigid motions into soft vibrations and is fitted to calculated ones, so their prefactors are only typical ones. On 919 calculated states, most of them outside that fit, it misses the free energy's thermal part by 12% on average (about 13-fold in a rate at 280 °C), and by far more with bulky ligands, so it's shifted to match a like calculated state where there is one. Every site is taken to cover 0.2 nm², to match the calculated one, to ignore its neighbours and to trap each molecule that strikes it while it's empty. Desorption follows from that by detailed balance. “At once” marks a constant over kT/h, about 10¹³ s⁻¹, where this theory fails and no spread is given. A reaction's rate is how fast an unreacted site is converted for good, if that were its only reaction. A product can fall back until its by-product leaves, or until a further step uses it up, which is assumed to take a second. Only the time that a site spends unreacted is counted, so a rate can exceed that step's. The rate includes the wait for a molecule, so it can't exceed the collisions, and methods that all reach that limit may still differ on the barrier. Tunnelling, other conformers and a weakly bound molecule's free gliding are left out, so the spread isn't the whole error. These are single steps on an ideal face, and not rates of growth.", "celsius": [400, 500, 600], "pressures_Pa": {"precursor": 10}}, "surfaces": {"bare SiGe": {"is": "bare Si₀.₅Ge₀.₅(100), with buckled dimers (p(2×2))", "note": "The alloy is one random arrangement, with each layer half Ge and every dimer Si–Ge, whereas Ge gathers at a real face.", "slab's_band_edges_from_the_vacuum_eV": {"r²SCAN+rVV10": {"highest_filled": -5.3, "lowest_empty": -4.73}, "HSE06-D3(BJ)": {"highest_filled": -5.44, "lowest_empty": -4.52}}}, "SiO₂": {"is": "amorphous SiO₂ with 4.1 OH per nm²", "note": "This is one patch of 1.5 nm² of one glass, whose sites differ from each other and from other patches'. It has strained small rings, and hollows about 5 Å deep.", "slab's_band_edges_from_the_vacuum_eV": {"r²SCAN+rVV10": {"highest_filled": -8.15, "lowest_empty": -1.93}, "HSE06-D3(BJ)": {"highest_filled": -9.09, "lowest_empty": -1.75}}}}, "precursor_on_the_clean_surfaces": {"bare SiGe": {"cell": "1.22 nm², 72 atoms before the gas, 2×2 k-points and 510 eV", "doubts": ["Scissions were searched for within a row of dimers. One across the trough between two rows is given only if a pose fell that way, and its top might be lower, as one molecule's was by 0.25 eV."], "whole_molecule": {"held_by": "1 bond between its P and the face's Si", "shortest_distances_Å": {"its P to the face's Si": 2.29}, "binding_energy_eV": {"r²SCAN+rVV10": -1.8, "rev-vdW-DF2": -1.52, "optB88-vdW": -1.62, "HSE06-D3(BJ)": -1.97, "spread": "0.45 eV (25%)"}, "vibrations": "calculated", "desorption": {"log10_rate_constant_per_second": {"r²SCAN+rVV10": [4.8, 6.4, 7.6], "rev-vdW-DF2": [6.8, 8.1, 9.1], "optB88-vdW": [6.1, 7.5, 8.6], "HSE06-D3(BJ)": [3.5, 5.2, 6.5], "spread": [3.3, 2.9, 2.6]}}}, "fastest_reaction_by_r²SCAN+rVV10_at_500_C": {"equation": "PH₂(tBu) → PH(tBu)* + H*", "doubts": ["Some of these results are doubtful; see the notes after them."], "sort": "scission of its P–H bond", "lengths_at_its_top_Å": {"P–H, parting": 1.65, "P–Si, forming": 2.27, "H–Ge, forming": 1.93}, "barrier_eV": {"r²SCAN+rVV10": 0.87, "rev-vdW-DF2": 0.87, "optB88-vdW": 0.91, "HSE06-D3(BJ)": 1.02, "spread": "0.15 eV (17%)"}, "top_eV": {"r²SCAN+rVV10": -0.92, "rev-vdW-DF2": -0.65, "optB88-vdW": -0.7, "HSE06-D3(BJ)": -0.96, "spread": "0.31 eV (34%)"}, "reaction_energy_eV": {"r²SCAN+rVV10": -2.02, "rev-vdW-DF2": -1.64, "optB88-vdW": -1.74, "HSE06-D3(BJ)": -2.12, "spread": "0.48 eV (24%)"}, "vibrations": "calculated", "notes_on_the_results": {"doubts": ["By r²SCAN+rVV10 at 500 °C its product mostly falls back, so its rate rests on the assumed further step, and would be higher if that is quicker.", "A path with a saddle 0.23 eV lower was passed over, for its poorer product or its other stages."]}}, "other_reactions": [{"equation": "PH₂(tBu) → PH₂* + tBu*", "doubts": ["Some of these results are doubtful; see the notes after them."], "r²SCAN+rVV10": {"top_eV": 0.84, "reaction_energy_eV": -1.84}, "notes_on_the_results": {"doubts": ["Another proposed path, which might be lower, came to nothing in DFT."]}}]}, "SiO₂": {"cell": "1.45 nm², 101 atoms before the gas, 1×1 k-points and 540 eV", "whole_molecule": {"held_by": "1 hydrogen bond between its P and the face's H", "shortest_distances_Å": {"its P to the face's H": 2.24}, "bader_charge_of_the_bound_molecule_e": 0.1, "binding_energy_eV": {"r²SCAN+rVV10": -0.85, "rev-vdW-DF2": -0.81, "optB88-vdW": -1.03, "HSE06-D3(BJ)": -0.98, "ωB97M-V": -0.84, "spread": "0.22 eV (26%)"}, "vibrations": "calculated", "desorption": {"log10_rate_constant_per_second": {"r²SCAN+rVV10": [11.2, 11.9, 12.4], "rev-vdW-DF2": [11.5, 12.1, 12.6], "optB88-vdW": [9.8, 10.7, 11.3], "HSE06-D3(BJ)": [10.2, 11.0, 11.6], "ωB97M-V": [11.3, 11.9, 12.4], "spread": [1.7, 1.4, 1.3]}}}, "fastest_reaction_by_r²SCAN+rVV10_at_500_C": {"equation": "O–H* + PH₂(tBu) → O–PH(tBu)* + H₂", "sort": "exchange of its H with the face's O–H", "lengths_at_its_top_Å": {"O–H, parting": 1.17, "P–H, parting": 1.74, "H–H, forming": 1.06, "P–O, forming": 2.0}, "barrier_eV": {"r²SCAN+rVV10": 2.81, "rev-vdW-DF2": 2.65, "optB88-vdW": 2.74, "HSE06-D3(BJ)": 2.92, "ωB97M-V": 3.02, "spread": "0.37 eV (13%)"}, "top_eV": {"r²SCAN+rVV10": 1.96, "rev-vdW-DF2": 1.84, "optB88-vdW": 1.7, "HSE06-D3(BJ)": 1.94, "ωB97M-V": 2.18, "spread": "0.48 eV (24%)"}, "reaction_energy_with_the_by_product_in_the_gas_eV": {"r²SCAN+rVV10": -0.39, "rev-vdW-DF2": -0.42, "optB88-vdW": -0.6, "HSE06-D3(BJ)": -0.42, "ωB97M-V": -0.38, "spread": "0.22 eV (56%)"}, "desorption_barrier_of_the_by_product_eV": {"r²SCAN+rVV10": 0.07, "rev-vdW-DF2": 0.05, "optB88-vdW": 0.08, "HSE06-D3(BJ)": 0.07, "ωB97M-V": 0.07, "spread": "0.03 eV"}, "vibrations": "calculated and estimated"}, "other_reactions": [{"equation": "O–H* + PH₂(tBu) → O–PH₂* + isobutane", "r²SCAN+rVV10": {"reaction_energy_with_the_by_product_in_the_gas_eV": -0.38}, "notes_on_the_results": {"doubts": ["No path was found."]}}, {"equation": "PH₂(tBu) → C₄H₁₀P* + H*, by P–H scission, with the H going to the face's O, opening one of the face's Si–O bonds", "doubts": ["Some of these results are doubtful; see the notes after them."], "r²SCAN+rVV10": {"top_eV": 1.64, "reaction_energy_eV": 0.43}, "notes_on_the_results": {"doubts": ["At 500 °C its product mostly falls back.", "Another proposed path, which might be lower, came to nothing in DFT.", "A path with a saddle 0.29 eV lower was passed over, for its poorer product or its other stages."]}}]}}, "comparison": {"about": "These are calculated steps on ideal slabs, and no forecast of whether or where a film grows, even where the methods agree. A rule that we built on such steps called 22 of 50 published cases of selective deposition rightly (44%), where always saying “no selectivity” gets 25. What follows comes from the same states as the rates above. The precursor's uptake is how often an empty site gains it for at least a second. Where the bound molecule stays that long, every collision is assumed to count, less any that a calculated saddle before that state turns back. Otherwise it's the collisions times the chance of its likeliest reaction that leaves its central atom there. It has a range where a product can fall back or carry that atom off, or where the whole molecule, if it ignored its neighbours, would fill most sites but leaves within a second, as the further step that uses that state up takes a second or no time. Where r²SCAN+rVV10 has a by-product leave within that second, its calculated exit is the further step, and gives no range.", "log10_of_the_precursor's_uptake_on_bare SiGe_over_that_on_SiO₂": {"r²SCAN+rVV10": ["15.6 to 20.6", "12.0 to 18.5", "9.2 to 16.9"], "rev-vdW-DF2": ["12.1 to 19.4", "8.9 to 17.2", "6.5 to 15.4"], "optB88-vdW": ["12.3 to 18.5", "9.2 to 16.5", "7.7 to 14.8"], "HSE06-D3(BJ)": ["15.7 to 20.4", "12.1 to 18.4", "9.3 to 16.8"], "spread": [3.6, 3.2, 2.8]}, "at_500_C": "By r²SCAN+rVV10, on bare SiGe the precursor is taken up by reacting (PH₂(tBu) → PH(tBu)* + H*), at about 10^-1 s⁻¹, or at about 10^4 s⁻¹ if that product, which can fall back, is used up at once. On bare SiGe that reaction may have an easier way than the one that is given, so the rate may be too low. On SiO₂ the precursor is taken up by reacting (O–H* + PH₂(tBu) → O–PH(tBu)* + H₂), at under 10^-10 s⁻¹. On SiO₂ a reaction whose path wasn't found could be faster. Its calculated uptake is at least tenfold faster on bare SiGe by all 4 methods."}, "run_times": {"about": "Measured hours of all the calculations that this pair draws on, most of which other records share. A card is a GPU.", "programs": ["dft", "dft", "PET-MAD-S 1.6.0", "simple-dftd3 1.7"], "r²SCAN+rVV10": {"core_hours": 182.4}, "rev-vdW-DF2": {"core_hours": 8.45}, "optB88-vdW": {"core_hours": 9.45}, "HSE06-D3(BJ)": {"core_hours": 45.86}, "ωB97M-V": {"core_hours": 38.64, "card_hours": 0.01}, "searches, and other runs": {"core_hours": 153.51, "card_hours": 0.16}}}